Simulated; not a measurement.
{"material": "ScCd7", "space_group": "Cmcm (63)", "method": "Plane-wave PAW DFT in our DFT code, on a perfect, fully ordered crystal, which may really be disordered, or stable only at another pressure or temperature. The main method, r²SCAN, relaxed it at 0 K within its space group, and searched its primitive cell for a lower electronic or magnetic state. Its Fermi surface is in r²SCAN, PBEsol, LAK (the meta-GGA of Lebeda, Aschebrock and Kümmel), HSE06 and r²SCAN with spin–orbit coupling, all from that structure and any moments, with no further search. Spin–orbit coupling is left out unless it's named. The interpolated bands were cut into sheets at a row of energies, for a thermal mean at 295 K, and Chambers's formula was summed over the electrons' semiclassical orbits on them, without magnetic breakdown. Except in any section on phonons, the scattering isn't calculated. Every state is assumed to have either the same mean free path λ or the same relaxation time, whose size then cancels from the weak-field Hall coefficient. In r²SCAN, PBEsol, LAK, HSE06 and r²SCAN with spin–orbit coupling the sheets are the program's coarser ones, since the run with the usual ones failed. The Hall tensors for assumed scattering in r²SCAN, PBEsol, LAK, HSE06 and r²SCAN with spin–orbit coupling, at 295 K, and any bands' parts of them, come instead from further runs, in which our own code summed the weak-field limit of Chambers's formula over the sheets' triangles, with no orbits. Those sheets were cut at the usual accuracy.", "definitions": "The Hall tensor R is that of E = (R B) × J, and is negative for electrons. Its mean is a third of its trace. The Hall density is 1/|eR|, from that mean, and counts the carriers only for a single round pocket. ρλ is the resistivity times an equal path, and its mean is that of the mean conductivity. The Hall mobility is the size of the mean R over the mean resistivity, so in an anisotropic metal it mixes directions. It's left out where the anisotropy is extreme, or puts it above the mobility for every choice of axes. The ballistic conductance is per area of the named plane. x lies along a, y in the plane of a and b, and z at right angles to both.", "tests": "Our tests, as shares of a Hall tensor's largest component (or of 0.5e-10 m³/C, if that is more), for assumed scattering: in the main method, finer meshes and sheets moved about 4,000 metals' tensors at 0 K by a median 0.3%, about one in 100 by over 10%, and the worst by 56%. Our own sum over the triangles stands in for the orbits where the usual sheets failed, where ρλ differs over tenfold between directions, or where the tensors at 0 and 295 K lie very far apart. In PBEsol, VASP with BoltzTraP2 repeated 131 cells of up to 8 atoms within a median 2.5% for equal paths and 5% for equal times, though a tenth were over about 20% off, and the worst 73%. The finer settings moved the mean transverse magnetoresistance at 100 T nm by a median 0.3% of itself and up to 20%, where it's over 0.001%. HSE06's k-mesh is twice as coarse as the others', and neither it nor the phonons' meshes were tested.", "lab_check": "Our Hall coefficients missed their lab check, which was fixed beforehand for equal paths. In 15 nonmagnetic compounds at room temperature, two of them silicides and none an aluminide, the main method's differed from the measured ones by a median 59%, with one sign wrong, and 5 of 14 elements' signs were wrong too. For equal times the compounds' differed by 57%, with no sign wrong. With the phonons' own scattering they differed by 39%, with no sign wrong, in the 14 that gave a value. Most of the measurements are of films or were read off figures, and three doubtful ones were left out. Other studies of three of our worst misses, which we looked for only afterwards, differ from those used by up to tenfold and lie nearer to ours, so these figures may overstate our errors up to twofold.", "series": ["The Cd–Sc system: Hall coefficients"], "doubts": ["Some of these results are doubtful; see the notes after them."], "with_the_phonons'_scattering": "Its phonons weren't calculated, so its stability is unchecked too.", "Hall_coefficient_at_295_K_for_assumed_scattering_1e-10_m3_C": {"r²SCAN": {"equal_mean_free_paths": {"field along a": 1.11, "field along b": -0.468, "field along c": 1.2, "mean": 0.616}, "equal_relaxation_times": {"field along a": -2.15, "field along b": -3.1, "field along c": -3.83, "mean": -3.02}}, "PBEsol": {"equal_mean_free_paths": {"field along a": 0.925, "field along b": -0.843, "field along c": 1.28, "mean": 0.454}, "equal_relaxation_times": {"field along a": -2.45, "field along b": -3.35, "field along c": -3.87, "mean": -3.22}}, "LAK": {"equal_mean_free_paths": {"field along a": 0.728, "field along b": -0.229, "field along c": 1.08, "mean": 0.526}, "equal_relaxation_times": {"field along a": -2.07, "field along b": -3.0, "field along c": -3.78, "mean": -2.95}}, "HSE06": {"equal_mean_free_paths": {"field along a": 0.84, "field along b": -0.051, "field along c": 1.02, "mean": 0.603}, "equal_relaxation_times": {"field along a": -2.0, "field along b": -2.69, "field along c": -3.46, "mean": -2.72}}, "r²SCAN with spin–orbit coupling": {"equal_mean_free_paths": {"field along a": 0.76, "field along b": -0.508, "field along c": 1.1, "mean": 0.451}, "equal_relaxation_times": {"field along a": -2.32, "field along b": -3.09, "field along c": -4.12, "mean": -3.18}}}, "its_mean_for_equal_paths": {"sign": "All 5 methods with a value have it positive, though they share that assumption.", "range_across_methods_1e-10_m3_C": 0.165, "as_percent_of_their_mean_size": 31.0, "equal_times_give_the_opposite_sign_in": ["r²SCAN", "PBEsol", "LAK", "HSE06", "r²SCAN with spin–orbit coupling"]}, "by_band_in_r²SCAN_for_equal_paths": {"about": "The bands near the Fermi level, upwards in energy, but for those with next to no part. Two that a screw axis sticks together on a face of the zone count as one.", "bands": [{"percent_of_the_conductivity": 17.7, "part_of_the_mean_Hall_coefficient_1e-10_m3_C": 3.13}, {"percent_of_the_conductivity": 62.8, "part_of_the_mean_Hall_coefficient_1e-10_m3_C": 0.837}, {"percent_of_the_conductivity": 19.5, "part_of_the_mean_Hall_coefficient_1e-10_m3_C": -3.35}]}, "magnetoresistance": {"about": "The rise of the resistivity in a field, in % and to no finer than 0.001, for equal paths. It depends only on the field times the path. A mean is over fields and currents along x, y and z. These values have no lab check.", "transverse_mean": {"r²SCAN": {"100 T nm": 4.3, "1000 T nm": 84.0}, "PBEsol": {"100 T nm": 4.4, "1000 T nm": 86.0}, "LAK": {"100 T nm": 4.2, "1000 T nm": 82.0}, "HSE06": {"100 T nm": 4.2, "1000 T nm": 83.0}, "r²SCAN with spin–orbit coupling": {"100 T nm": 4.4, "1000 T nm": 91.0}}, "longitudinal_mean": {"r²SCAN": {"100 T nm": 2.3, "1000 T nm": 35.0}, "PBEsol": {"100 T nm": 2.4, "1000 T nm": 36.0}, "LAK": {"100 T nm": 2.2, "1000 T nm": 33.0}, "HSE06": {"100 T nm": 2.3, "1000 T nm": 34.0}, "r²SCAN with spin–orbit coupling": {"100 T nm": 2.1, "1000 T nm": 32.0}}, "in_r²SCAN_at_100_T_nm": {"field along x": {"current along x": 2.6, "current along y": 5.5, "current along z": 5.1}, "field along y": {"current along x": 3.9, "current along y": 2.1, "current along z": 4.2}, "field along z": {"current along x": 3.5, "current along y": 3.9, "current along z": 2.3}}}, "Fermi_surface": {"r²SCAN": {"rho_lambda_1e-16_ohm_m2": {"along a": 18.2, "along b": 16.6, "along c": 17.0, "mean": 17.2}, "mean_speed_1e5_m_s": 6.69, "ballistic_conductance_1e15_S_m2": {"(001)": 0.426, "(100)": 0.419, "(010)": 0.437, "(110)": 0.432, "(101)": 0.424, "(011)": 0.452, "(111)": 0.435}}, "PBEsol": {"rho_lambda_1e-16_ohm_m2": {"along a": 17.6, "along b": 16.2, "along c": 17.0, "mean": 16.9}, "mean_speed_1e5_m_s": 6.31, "ballistic_conductance_1e15_S_m2": {"(001)": 0.429, "(100)": 0.433, "(010)": 0.447, "(110)": 0.442, "(101)": 0.431, "(011)": 0.456, "(111)": 0.442}}, "LAK": {"rho_lambda_1e-16_ohm_m2": {"along a": 19.2, "along b": 17.3, "along c": 17.3, "mean": 17.9}, "mean_speed_1e5_m_s": 6.79, "ballistic_conductance_1e15_S_m2": {"(001)": 0.415, "(100)": 0.399, "(010)": 0.418, "(110)": 0.413, "(101)": 0.408, "(011)": 0.437, "(111)": 0.42}}, "HSE06": {"rho_lambda_1e-16_ohm_m2": {"along a": 18.6, "along b": 16.7, "along c": 16.9, "mean": 17.4}, "mean_speed_1e5_m_s": 7.61, "ballistic_conductance_1e15_S_m2": {"(001)": 0.424, "(100)": 0.413, "(010)": 0.433, "(110)": 0.426, "(101)": 0.42, "(011)": 0.45, "(111)": 0.432}}, "r²SCAN with spin–orbit coupling": {"rho_lambda_1e-16_ohm_m2": {"along a": 18.4, "along b": 16.9, "along c": 17.5, "mean": 17.6}, "mean_speed_1e5_m_s": 6.57, "ballistic_conductance_1e15_S_m2": {"(001)": 0.412, "(100)": 0.413, "(010)": 0.429, "(110)": 0.425, "(101)": 0.416, "(011)": 0.442, "(111)": 0.428}}}, "at_0_K": {"Hall_coefficient_1e-10_m3_C": {"r²SCAN": {"equal_mean_free_paths": {"field along a": 0.419, "field along b": -0.18, "field along c": 2.17, "mean": 0.802}, "equal_relaxation_times": {"field along a": -2.33, "field along b": -3.09, "field along c": -3.73, "mean": -3.05}}}, "largest_change_of_a_component_with_finer_meshes_and_sheets_in_r²SCAN": {"equal_mean_free_paths": {"1e-10_m3_C": 0.01, "percent_of_the_largest_component": 0.5}, "equal_relaxation_times": {"1e-10_m3_C": 0.015, "percent_of_the_largest_component": 0.4}}}, "copper_calculated_likewise": {"Hall_coefficient_at_295_K_1e-10_m3_C": {"with_the_phonons'_scattering": {"r²SCAN": -0.399, "PBEsol": -0.389, "RPBE": -0.477}, "equal_mean_free_paths": {"r²SCAN": -0.357, "PBEsol": -0.358, "LAK": -0.35, "HSE06": -0.375}, "equal_relaxation_times": {"r²SCAN": -0.452, "PBEsol": -0.453, "LAK": -0.444, "HSE06": -0.472}}, "transverse_magnetoresistance_at_100_T_nm_percent": {"r²SCAN": 0.027, "PBEsol": 0.027, "LAK": 0.027, "HSE06": 0.028}}, "structure_in_r²SCAN": {"conventional_cell": {"lengths_A": [7.3282, 10.0627, 9.3107], "angles_deg": [90.0, 90.0, 90.0]}, "primitive_vectors_A": [[3.6641, -5.0314, 0.0], [3.6641, 5.0314, 0.0], [0.0, 0.0, 9.3107]], "fractional_sites": [["Sc", 0.9782, 0.0218, 0.25], ["Sc", 0.0218, 0.9782, 0.75], ["Cd", 0.4128, 0.5872, 0.25], ["Cd", 0.5872, 0.4128, 0.75], ["Cd", 0.29, 0.29, 0.0], ["Cd", 0.71, 0.71, 0.5], ["Cd", 0.71, 0.71, 0.0], ["Cd", 0.29, 0.29, 0.5], ["Cd", 0.7912, 0.2088, 0.5177], ["Cd", 0.2088, 0.7912, 0.0177], ["Cd", 0.7912, 0.2088, 0.9823], ["Cd", 0.2088, 0.7912, 0.4823], ["Cd", 0.9013, 0.5027, 0.25], ["Cd", 0.0987, 0.4973, 0.75], ["Cd", 0.4973, 0.0987, 0.25], ["Cd", 0.5027, 0.9013, 0.75]]}, "notes_on_the_results": {"doubts": ["In HSE06 the program warned of a possible lower state, with a gap or unpaired spins, though true metals can get that warning too. None was searched for.", "The mean Hall coefficient's sign depends on the scattering: r²SCAN's for equal paths is the opposite of that for equal times, and so may be wrong.", "In r²SCAN its bands' parts of the mean Hall coefficient for equal paths nearly cancel, so unequal scattering could change even its sign."]}, "run_times": ["r²SCAN relaxation of the crystal, with a search for lower electronic states, in our DFT code (16 atoms): 241 s on 32 vCPUs (AMD EPYC).", "r²SCAN Fermi sheets at 295 K, with their orbits in a magnetic field, in our DFT code, in which at least one calculation stopped for want of memory: 241 s on 16 vCPUs (Intel Xeon).", "r²SCAN Fermi sheets at 295 K, with their orbits in a magnetic field, in our DFT code (16 atoms): 107 s on 16 vCPUs (AMD EPYC).", "r²SCAN Fermi sheets at 0 K, with their orbits in a magnetic field, in our DFT code, 2 runs (16 atoms): 94 to 139 s each on 16 vCPUs (AMD EPYC).", "PBEsol Fermi sheets at 295 K, with their orbits in a magnetic field, in our DFT code, in which at least one calculation stopped for want of memory: 304 s on 16 vCPUs (AMD EPYC).", "PBEsol Fermi sheets at 295 K, with their orbits in a magnetic field, in our DFT code (16 atoms): 105 s on 16 vCPUs (AMD EPYC).", "LAK Fermi sheets at 295 K, with their orbits in a magnetic field, in our DFT code, in which at least one calculation stopped for want of memory: 297 s on 16 vCPUs (AMD EPYC).", "LAK Fermi sheets at 295 K, with their orbits in a magnetic field, in our DFT code (16 atoms): 260 s on 16 vCPUs (Intel Xeon).", "HSE06 Fermi sheets at 295 K, with their orbits in a magnetic field, in our DFT code, in which at least one calculation stopped for want of memory: 284 s on 16 vCPUs (AMD EPYC 9R45).", "HSE06 Fermi sheets at 295 K, with their orbits in a magnetic field, in our DFT code (16 atoms): 129 s on 16 vCPUs (AMD EPYC).", "r²SCAN with spin–orbit coupling Fermi sheets at 295 K, with their orbits in a magnetic field, in our DFT code, in which at least one calculation stopped for want of memory: 808 s on 16 vCPUs (AMD EPYC).", "r²SCAN with spin–orbit coupling Fermi sheets at 295 K, with their orbits in a magnetic field, in our DFT code (16 atoms): 540 s on 16 vCPUs (Intel Xeon).", "r²SCAN Fermi sheets at 295 K, for the sum over their triangles, in our DFT code (16 atoms): 695 s on 16 vCPUs (AMD EPYC).", "PBEsol Fermi sheets at 295 K, for the sum over their triangles, in our DFT code (16 atoms): 1,486 s on 16 vCPUs (Intel Xeon).", "LAK Fermi sheets at 295 K, for the sum over their triangles, in our DFT code (16 atoms): 1,677 s on 16 vCPUs (Intel Xeon).", "HSE06 Fermi sheets at 295 K, for the sum over their triangles, in our DFT code (16 atoms): 3,427 s on 16 vCPUs (Intel Xeon).", "r²SCAN with spin–orbit coupling Fermi sheets at 295 K, for the sum over their triangles, in our DFT code, in which at least one calculation stopped for want of memory: 172 s on 16 vCPUs (AMD EPYC).", "r²SCAN with spin–orbit coupling Fermi sheets at 295 K, for the sum over their triangles, in our DFT code (16 atoms): 5,711 s on 32 vCPUs (Intel Xeon)."]}